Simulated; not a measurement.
{"formula": "GaCrTeO6", "space_group": "P4_2nm", "property": "magnetic ground state among collinear orders", "method": {"name": "r²SCAN+U (U = 1 eV on Cr)", "program": "dft", "known_error": "On oxides and halides with a U in our tests, it told rightly whether a magnet has a net moment or is an antiferromagnet in 158 of 184, missed measured ordered moments by 0.3 μB on average, and gave an order to 10 of 11 that really have none. Its competing phases and elements may have used one too. Put on one zero, their energies agreed within 0.13 meV per atom in nine of ten, but about one magnetic run in fifty ended in another state."}, "notes": ["The moments are spins alone, and a site's is that within a sphere whose radius is about 0.4 of its atom's shortest bond.", "The values with spin–orbit coupling rest on a further run, with no atom moved and the spins started along c. All the others leave it out.", "In our tests on oxides, the gap in r²SCAN with a U missed measured ones by 0.5 eV on average, and was about as often too wide as too narrow."], "caution": "Some of these results are doubtful; see the notes after them.", "structure": {"cell": {"a": 4.556, "c": 9.022}, "sites": [["Ga", "2a", 0, 0, 0], ["Cr", "2a", 0, 0, 0.331], ["Te", "2a", 0, 0, 0.6658], ["O", "4c", 0.1925, 0.1925, 0.829], ["O", "4c", 0.1932, 0.1932, 0.5026], ["O", "4c", 0.1992, 0.1992, 0.1644]], "relaxed_in": "r²SCAN+U (U = 1 eV on Cr)", "starting_structure": "a calculated one from the Alexandria database"}, "values": {"magnetic_order": "antiferromagnetic", "kind_of_order_is_decided_in_this_method": true, "net_moment_μB_per_formula_unit": 0.0, "site_moments_μB": {"Cr": [2.43, -2.43]}, "with_spin_orbit": {"sizes_of_spin_moments_μB": {"Cr": 2.43}}, "without_it_on_the_same_k_points": {"sizes_of_spin_moments_μB": {"Cr": 2.43}}, "list_of_orders": [{"order": "the ground state's order (spins opposed in half of the Cr–Cr pairs at 4.56 Å and half at 5.54 Å)", "energy_meV_per_magnetic_atom": -2.2}, {"order": "spins opposed in all of the Cr–Cr pairs at 4.56 Å and half at 5.54 Å", "energy_meV_per_magnetic_atom": -1.7}, {"order": "spins opposed in none of the Cr–Cr pairs at 4.56 Å and all at 5.54 Å", "energy_meV_per_magnetic_atom": -0.9}, {"order": "spins opposed in none of the Cr–Cr pairs at 4.56 Å and half at 5.54 Å", "energy_meV_per_magnetic_atom": -0.5}, {"order": "parallel spins", "energy_meV_per_magnetic_atom": 0}]}, "ground_state": {"method": "r²SCAN+U", "program": "dft", "energy_above_hull_meV_per_atom": 0}, "notes_on_the_results": {"notes": ["By their coarse meshes of k-points, the list's energies can be several meV off.", "Spins are opposed in half of the Cr–Cr pairs at 4.56 Å and in half at 5.54 Å. The spins form (100) layers 2.3 Å apart, two up and two down.", "This is the lowest state found from eight collinear starts. The list's distances and energies, per Cr, are from rougher runs with fewer k-points, on the structure relaxed from parallel spins. With the full k-points, and relaxed only where that promised a gain, this state lies 2.2 meV per Cr below parallel spins. Relaxing this order promised next to no gain, so its structure is the one to which the parallel start relaxed. The list leaves out the state without moments, which lies at +2768."]}}